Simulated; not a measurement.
{"formula": "LaCoSiN", "space_group": "P4/nmm", "property": "optical response and colour of a metal", "method": {"name": "r²SCAN", "program": "dft", "known_error": "In our tests on 21 metals, its reflectance near 633 nm missed the measured one by 4 percentage points in the median, but by 19 to 28 in copper, TiN and AuAl₂, and in an earlier test by 38 in VN."}, "notes": ["The spectrum is that of independent particles, without local fields or spin–orbit coupling. The free electrons' damping isn't calculated, but taken as 0.1 eV. The transitions between bands are smeared by 0.1 eV, and their lifetimes, which would smooth peaks and dips, are left out.", "A reflectance is a flat surface's at normal incidence, and the colour is that of its mirror reflection in daylight. They and ε are means over polarisations. The film is free-standing and has that mean ε, and the sunlight is AM1.5G. The sphere is far smaller than the wavelength, and a value for a range is a mean over photon energy.", "r²SCAN misplaces the f levels of La, so the transitions from or to them are unreliable.", "The lowest plasmon is taken as the first energy at which ε₁ rises through zero with an ε₂ under 2, or under 5 if that zero is sharp. The strongest peak of energy loss can lie far higher. Over 8 eV ε₁ often grazes zero, so the plasmon can be many eV wide, and another zero could have counted. Its energy hasn't been tested against measurement."], "values": {"unscreened_plasma_energy_of_free_electrons_eV": 3.41, "least_unscreened_plasma_energy_over_polarisations_eV": 3.33, "polarisation_of_plasmon_and_onset": "none, as they are those of the mean ε", "lowest_plasmon_eV": 14.54, "interband_onset_eV": null, "reflectance_percent": {"450 nm": 36, "550 nm": 34, "633 nm": 34, "650 nm": 34}, "permittivity_at_633_nm": {"ε1": 6.6, "ε2": 8.6}, "interband_ε2": {"0.5 eV": 7.3, "0.75 eV": 13, "1 eV": 9.5, "1.25 eV": 5.9, "1.5 eV": 8.0, "2 eV": 8.5, "3 eV": 11, "5 eV": 5.7}, "colour_CIELAB": {"L*": 65, "a*": 1, "b*": -2, "C*": 2}, "sunlight_absorbed_by_an_opaque_piece_percent": 62, "daylight_through_a_10_nm_film_percent": 44, "width_of_hyperbolic_range_eV": 0.0, "absorption_of_a_small_sphere_in_water_um2_per_um3": {"400 to 700 nm": 14, "700 to 1350 nm": 9.0}, "mean_interband_ε2_from_800_to_2500_nm": 9.0}, "structure": {"origin_choice": 2, "cell": {"a": 3.829, "c": 8.21}, "sites": [["La", "2c", 0.25, 0.25, 0.3356], ["Co", "2a", 0.75, 0.25, 0], ["Si", "2c", 0.25, 0.25, 0.8566], ["N", "2c", 0.25, 0.25, 0.6399]], "relaxed_in": "r²SCAN", "starting_structure": "a calculated one from the Alexandria database"}, "ground_state": {"method": "r²SCAN", "program": "dft", "energy_above_hull_meV_per_atom": 0, "magnetic_order": "none"}, "notes_on_the_results": {"notes": ["The free electrons' plasma energy is 3.41 eV (3.3 across c and 3.6 along c). The mean ε₁ first rises through zero at 1.09 eV, but with an ε₂ of 9.0 that is too damped to count as a plasmon. The lowest zero that is sharp, or has little loss, is the plasmon at 14.54 eV.", "Up to 8 eV, the mean ε₂ of the transitions between bands has local peaks of 14 at 0.7 eV, 10 at 2.9 eV, 8.1 at 4.5 eV and 8.7 at 6.4 eV. It is already over 1 at 0.3 eV, the lowest energy that is looked at, so no onset is given. A clear window, in which it stays under 1 just above the plasmon, is looked for only where the plasmon lies under 5 eV.", "Between 0.5 and 5 eV, a small sphere of it in water absorbs with its most prominent peak at 1.14 eV, where its cross-section for each volume is 12 μm² per μm³ and ε is 0.43 + 8.0i for the polarisation that absorbs most. By 5 eV that cross-section has risen further, to 41. The sphere's plasmon needs ε₁ near −3.5 and a small ε₂.", "From 4.63 eV to 4.92 eV, ε₁ is negative for one polarisation and positive for another, and that is the widest of several such stretches. But to count as hyperbolic it has to be larger in size than ε₂ in both, and no such range is 0.05 eV wide. Within that stretch it comes nearest at 4.76 eV, where ε is 4.2 + 6.1i across c and −1.3 + 7.8i along c."]}, "run_times": {"this_property": ["r²SCAN single point with independent-particle optics (8 atoms, 486 k-points, 110 bands, k·p interpolation between the k-points): 76 s on 4 vCPUs (AMD EPYC)."]}}